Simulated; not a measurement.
{"series": "Ions by the loss of F from AsOFₙ, in the gas", "what_changes": "the number of F ligands, n", "about": "These values are gathered from the members' own records, and the series may have further members that aren't given here. A pair of members is compared in the methods that have both. The methods disagree on it if two put it in opposite orders, each by more than any stated margin, and it's otherwise too close to tell if one is within that margin. Signs are counted likewise. A percentage is null where the mean size is within the margin. Agreement between methods doesn't show that they're right.", "quantities": [{"quantity": "the threshold at 0 K of dissociative attachment, with the electron on what is lost, in eV", "methods_and_checks": ["A threshold is the least energy that an electron has to bring for the parts at rest, with no barrier or resonance calculated, and a negative one means that the step gives out energy. Single points in PySCF, in a triple-zeta basis with diffuse functions (quadruple zeta for CCSD(T)), on ωB97X-D3(BJ) structures, with a shared spin–orbit shift and, unless the value is vertical, zero-point energy. A member may never have been made. Each ion has the lowest form that any start reached. Other isomers weren't searched for, and may lie lower. Thresholds of attachment aren't checked against measurements."], "members": [{"member": "e⁻ + AsOF → AsO + F⁻", "ωB97M-V": 1.51, "PBE0-D3(BJ)": 1.51, "r²SCAN-D4": 1.57, "B2GP-PLYP-D3(BJ)": 1.42, "CCSD(T)": 1.5}, {"member": "e⁻ + AsOF2 → AsOF + F⁻", "ωB97M-V": -0.9, "PBE0-D3(BJ)": -0.69, "r²SCAN-D4": -0.6, "B2GP-PLYP-D3(BJ)": -1.16, "CCSD(T)": -0.98}, {"member": "e⁻ + AsOF3 → AsOF2 + F⁻", "ωB97M-V": 0.91, "PBE0-D3(BJ)": 0.92, "r²SCAN-D4": 0.92, "B2GP-PLYP-D3(BJ)": 1.13, "CCSD(T)": 1.26}], "agreement": {"margin": 0.05, "all methods": {"on_each_member's_sign": {"agree": 3, "disagree": 0}, "on_each_pair's_order": {"agree": 3, "disagree": 0}}, "PBE0-D3(BJ) against ωB97M-V": {"on_each_member's_sign": {"agree": 3, "disagree": 0}, "on_each_pair's_order": {"agree": 3, "disagree": 0}, "mean_difference": 0.0733, "mean_absolute_difference_as_percent_of_the_mean_size": 6.6, "mean_absolute_difference_in_changes_between_members_as_percent_of_their_mean_size": 8.7}, "r²SCAN-D4 against ωB97M-V": {"on_each_member's_sign": {"agree": 3, "disagree": 0}, "on_each_pair's_order": {"agree": 3, "disagree": 0}, "mean_difference": 0.123, "mean_absolute_difference_as_percent_of_the_mean_size": 11.1, "mean_absolute_difference_in_changes_between_members_as_percent_of_their_mean_size": 12.0}, "B2GP-PLYP-D3(BJ) against ωB97M-V": {"on_each_member's_sign": {"agree": 3, "disagree": 0}, "on_each_pair's_order": {"agree": 3, "disagree": 0}, "mean_difference": -0.0433, "mean_absolute_difference_as_percent_of_the_mean_size": 17.2, "mean_absolute_difference_in_changes_between_members_as_percent_of_their_mean_size": 19.9}, "CCSD(T) against ωB97M-V": {"on_each_member's_sign": {"agree": 3, "disagree": 0}, "on_each_pair's_order": {"agree": 3, "disagree": 0}, "mean_difference": 0.0867, "mean_absolute_difference_as_percent_of_the_mean_size": 13.3, "mean_absolute_difference_in_changes_between_members_as_percent_of_their_mean_size": 17.8}}}, {"quantity": "the threshold at 0 K of dissociative ionisation, in eV", "methods_and_checks": ["A threshold is the least energy that an electron has to bring for the parts at rest, with no barrier or resonance calculated, and a negative one means that the step gives out energy. Single points in PySCF, in a triple-zeta basis with diffuse functions (quadruple zeta for CCSD(T)), on ωB97X-D3(BJ) structures, with a shared spin–orbit shift and, unless the value is vertical, zero-point energy. A member may never have been made. Each ion has the lowest form that any start reached. Other isomers weren't searched for, and may lie lower. The check that follows covers only the members that are marked as within it. On 16 measured thresholds of dissociative ionisation (of halomethanes, three hydrides and three carbonyls), ωB97M-V is off by a mean of 0.25 eV (2.1%), which passes the limit of 3% that was set beforehand, as do its trends."], "members": [{"member": "e⁻ + AsOF → AsO⁺ + F + 2 e⁻", "ωB97M-V": 13.17, "PBE0-D3(BJ)": 13.22, "r²SCAN-D4": 13.36, "B2GP-PLYP-D3(BJ)": 13.04, "CCSD(T)": 13.11}, {"member": "e⁻ + AsOF2 → AsOF⁺ + F + 2 e⁻", "ωB97M-V": 13.67, "PBE0-D3(BJ)": 13.72, "r²SCAN-D4": 13.9, "B2GP-PLYP-D3(BJ)": 13.62, "CCSD(T)": 13.82}, {"member": "e⁻ + AsOF3 → AsOF2⁺ + F + 2 e⁻", "ωB97M-V": 15.28, "PBE0-D3(BJ)": 15.2, "r²SCAN-D4": 15.24, "B2GP-PLYP-D3(BJ)": 15.2, "CCSD(T)": 15.31}], "agreement": {"margin": 0.05, "all methods": {"on_each_member's_sign": {"agree": 3, "disagree": 0}, "on_each_pair's_order": {"agree": 3, "disagree": 0}}, "PBE0-D3(BJ) against ωB97M-V": {"on_each_member's_sign": {"agree": 3, "disagree": 0}, "on_each_pair's_order": {"agree": 3, "disagree": 0}, "mean_difference": 0.00667, "mean_absolute_difference_as_percent_of_the_mean_size": 0.4, "mean_absolute_difference_in_changes_between_members_as_percent_of_their_mean_size": 6.2}, "r²SCAN-D4 against ωB97M-V": {"on_each_member's_sign": {"agree": 3, "disagree": 0}, "on_each_pair's_order": {"agree": 3, "disagree": 0}, "mean_difference": 0.127, "mean_absolute_difference_as_percent_of_the_mean_size": 1.1, "mean_absolute_difference_in_changes_between_members_as_percent_of_their_mean_size": 12.8}, "B2GP-PLYP-D3(BJ) against ωB97M-V": {"on_each_member's_sign": {"agree": 3, "disagree": 0}, "on_each_pair's_order": {"agree": 3, "disagree": 0}, "mean_difference": -0.0867, "mean_absolute_difference_as_percent_of_the_mean_size": 0.6, "mean_absolute_difference_in_changes_between_members_as_percent_of_their_mean_size": 3.8}, "CCSD(T) against ωB97M-V": {"on_each_member's_sign": {"agree": 3, "disagree": 0}, "on_each_pair's_order": {"agree": 3, "disagree": 0}, "mean_difference": 0.04, "mean_absolute_difference_as_percent_of_the_mean_size": 0.6, "mean_absolute_difference_in_changes_between_members_as_percent_of_their_mean_size": 10.0}}}, {"quantity": "the threshold at 0 K of dissociative attachment, with the electron on what remains, in eV", "methods_and_checks": ["A threshold is the least energy that an electron has to bring for the parts at rest, with no barrier or resonance calculated, and a negative one means that the step gives out energy. Single points in PySCF, in a triple-zeta basis with diffuse functions (quadruple zeta for CCSD(T)), on ωB97X-D3(BJ) structures, with a shared spin–orbit shift and, unless the value is vertical, zero-point energy. A member may never have been made. Each ion has the lowest form that any start reached. Other isomers weren't searched for, and may lie lower. Thresholds of attachment aren't checked against measurements."], "members": [{"member": "e⁻ + AsOF → AsO⁻ + F", "ωB97M-V": 3.56, "PBE0-D3(BJ)": 3.32, "r²SCAN-D4": 3.38, "B2GP-PLYP-D3(BJ)": 3.54, "CCSD(T)": 3.6}, {"member": "e⁻ + AsOF2 → AsOF⁻ + F", "ωB97M-V": 1.14, "PBE0-D3(BJ)": 1.14, "r²SCAN-D4": 1.29, "B2GP-PLYP-D3(BJ)": 0.93, "CCSD(T)": 1.14}, {"member": "e⁻ + AsOF3 → AsOF2⁻ + F", "ωB97M-V": 0.16, "PBE0-D3(BJ)": 0.22, "r²SCAN-D4": 0.34, "B2GP-PLYP-D3(BJ)": 0.24, "CCSD(T)": 0.47}], "agreement": {"margin": 0.05, "all methods": {"on_each_member's_sign": {"agree": 3, "disagree": 0}, "on_each_pair's_order": {"agree": 3, "disagree": 0}}, "PBE0-D3(BJ) against ωB97M-V": {"on_each_member's_sign": {"agree": 3, "disagree": 0}, "on_each_pair's_order": {"agree": 3, "disagree": 0}, "mean_difference": -0.06, "mean_absolute_difference_as_percent_of_the_mean_size": 6.2, "mean_absolute_difference_in_changes_between_members_as_percent_of_their_mean_size": 8.8}, "r²SCAN-D4 against ωB97M-V": {"on_each_member's_sign": {"agree": 3, "disagree": 0}, "on_each_pair's_order": {"agree": 3, "disagree": 0}, "mean_difference": 0.05, "mean_absolute_difference_as_percent_of_the_mean_size": 10.5, "mean_absolute_difference_in_changes_between_members_as_percent_of_their_mean_size": 10.6}, "B2GP-PLYP-D3(BJ) against ωB97M-V": {"on_each_member's_sign": {"agree": 3, "disagree": 0}, "on_each_pair's_order": {"agree": 3, "disagree": 0}, "mean_difference": -0.05, "mean_absolute_difference_as_percent_of_the_mean_size": 6.4, "mean_absolute_difference_in_changes_between_members_as_percent_of_their_mean_size": 8.5}, "CCSD(T) against ωB97M-V": {"on_each_member's_sign": {"agree": 3, "disagree": 0}, "on_each_pair's_order": {"agree": 3, "disagree": 0}, "mean_difference": 0.117, "mean_absolute_difference_as_percent_of_the_mean_size": 7.2, "mean_absolute_difference_in_changes_between_members_as_percent_of_their_mean_size": 9.1}}}]}